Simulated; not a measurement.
{"formula": "MnTaO4", "space_group": "P-1", "property": "magnetic ordering temperature, exchange couplings and magnons", "method": {"name": "r²SCAN+U (U = 1.7 eV on Mn) fit to collinear orders' energies, with a classical Monte Carlo", "program": "The DFT code and UppASD 6.0.2", "known_error": "On oxides and fluorides with a U it was mostly too low, and came within a quarter of the measured ordering temperature for 7 of 9 in our first test but only 1 of 11 in a second, where it gave 0.1 to 2 times the measured one, and it was far too high for a ferromagnetic iodide."}, "notes": ["The couplings are from the energies of collinear orders, with the relaxed crystal held. 25 runs were made, in cells of up to 24 atoms. The k-meshes have 36 to 72 points.", "The magnons are from linear spin-wave theory without anisotropy.", "The Curie–Weiss temperature is much rougher than an ordering temperature, and can have the wrong sign where couplings compete.", "A coupling's neighbours are the number of such pairs that an atom of its first site has, on average.", "With the same couplings, quantum spins S would have mean-field and Curie–Weiss temperatures (S + 1)/S times as large as these classical ones.", "With a U the couplings and magnons may still be too strong. Classical spins order too low, which can hide that in the temperature.", "The values leave out spin–orbit coupling.", "The remaining notes are on the crystal's structure and ground state.", "In our tests on oxides, the gap in r²SCAN with a U missed measured ones by 0.5 eV on average, and was about as often too wide as too narrow.", "r²SCAN+U can choose the wrong magnetic order, or give one to a crystal that really has none."], "values": {"neel_temperature_K": 15, "mean_field_temperature_K": 61, "curie_weiss_temperature_K": -57, "model_keeps_the_order": true, "magnon_bandwidth_meV": 7.1, "fastest_magnon_speed_km_per_s": 3.4, "slowest_magnon_speed_km_per_s": 0.65, "mean_spins_with_what_they_induce_μB": {"Mn": 4.0}, "chief_couplings": [{"pair": "Mn–Mn", "distance_Å": 2.97, "neighbours": 1, "spins": "opposed", "J_meV": -12.6}, {"pair": "Mn–Mn", "distance_Å": 3.17, "neighbours": 1, "spins": "parallel", "J_meV": 0.15}, {"pair": "Mn–Mn", "distance_Å": 4.57, "neighbours": 1, "spins": "opposed", "J_meV": 0.15}, {"pair": "Mn–Mn", "distance_Å": 4.67, "neighbours": 2, "spins": "opposed", "J_meV": -0.36}, {"pair": "Mn–Mn", "distance_Å": 4.74, "neighbours": 1, "spins": "parallel", "J_meV": -0.28}, {"pair": "Mn–Mn", "distance_Å": 5.0, "neighbours": 2, "spins": "opposed", "J_meV": 0.32}, {"pair": "Mn–Mn", "distance_Å": 5.47, "neighbours": 1, "spins": "opposed", "J_meV": -0.3}, {"pair": "Mn–Mn", "distance_Å": 5.49, "neighbours": 1, "spins": "parallel", "J_meV": 0.08}, {"pair": "Mn–Mn", "distance_Å": 5.71, "neighbours": 2, "spins": "opposed", "J_meV": -0.08}, {"pair": "Mn–Mn", "distance_Å": 6.38, "neighbours": 1, "spins": "parallel", "J_meV": 1.1}, {"pair": "Mn–Mn", "distance_Å": 6.4, "neighbours": 1, "spins": "opposed", "J_meV": -2.2}, {"pair": "Mn–Mn", "distance_Å": 6.74, "neighbours": 2, "spins": "parallel", "J_meV": -0.08}, {"pair": "Mn–Mn", "distance_Å": 7.11, "neighbours": 2, "spins": "parallel", "J_meV": -0.16}, {"pair": "Mn–Mn", "distance_Å": 7.4, "neighbours": 2, "spins": "parallel", "J_meV": 0.02}]}, "structure": {"cell": {"a": 4.668, "b": 5.002, "c": 5.707, "alpha": 87.1, "beta": 85.89, "gamma": 88.27}, "sites": [["Mn", "2i", 0.0005, 0.2466, 0.3441], ["Ta", "2i", 0.4879, 0.2529, 0.8309], ["O", "2i", 0.2267, 0.9168, 0.388], ["O", "2i", 0.2323, 0.4354, 0.6327], ["O", "2i", 0.2748, 0.4205, 0.1206], ["O", "2i", 0.2801, 0.933, 0.8966]], "relaxed_in": "r²SCAN+U (U = 1.7 eV on Mn)", "starting_structure": "a calculated one from the Materials Project"}, "ground_state": {"method": "r²SCAN+U", "program": "dft", "energy_above_hull_meV_per_atom": 0, "magnetic_order": "antiferromagnetic"}, "notes_on_the_results": {"notes": ["They are fitted to E = −Σ J e·e over pairs of unit vectors, so a positive J favours parallel spins. There are 14 couplings, out to 7.4 Å, which take in those of longer bonds. The fit has no separate term for 5 bonds within that reach. The fit misses the energies by 0.02 meV per spin, where those energies span 17 meV per spin.", "All of one atom's couplings add up to: Mn +15.8 meV. In such a sum each counts as positive where it favours this order. In the model, parallel spins lie 15 meV per spin above this order, with the structure held.", "In the model this order is stable against every small turn, so no spiral, canting or other order lies lower."]}, "run_times": {"this_property": ["r²SCAN+U single point, 23 runs (24 atoms, spin-polarised): from 10 s (36 k-points) to 17 s (40 k-points) on 16 vCPUs (AMD EPYC), summing to 4.9 min.", "r²SCAN+U single point, 2 runs (12 atoms, 72 k-points, spin-polarised): 22 to 41 s each on 4 vCPUs (AMD EPYC).", "UppASD, classical Heisenberg Monte Carlo temperature scan with the model's ground state and spin waves (4 spins and 40 couplings per cell, supercells of some thousands of spins): 20 s on 16 vCPUs (AMD EPYC).", "Together these used 87 vCPU-minutes."]}}